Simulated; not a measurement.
{"formula": "K2TiS3", "space_group": "C2/c", "property": "large polarons", "method": {"name": "r²SCAN+rVV10, by Fröhlich's model and Feynman's solution of it, from the band masses, the Born charges and the vibrations at Γ, with the response to a field in r²SCAN", "program": "dft", "known_error": "In our tests on six simple semiconductors and halides, the electrons' coupling lay within 20% of the value that follows from measurements in five (listed by Devreese, arXiv:cond-mat/0004497) and was half of it in CuCl (whose measured phonon we took from memory), and holes, edges of d or f bands and compounds of Pb, Bi or Po weren't tested."}, "notes": ["Masses are in electron masses, at the polar phonons' energy from each band edge, and α is the Fröhlich coupling. The model leaves out short-range forces, which can trap a carrier whatever its α.", "Here k is in the reciprocal vectors of the cell that is given.", "The remaining notes are on the crystal's structure and ground state.", "The gap in r²SCAN+rVV10 is typically 20 to 30% too narrow, by our tests."], "caution": "Some of these results are doubtful; see the notes after them.", "structure": {"cell": {"a": 11.555, "b": 8.312, "c": 6.493, "beta": 93.18}, "sites": [["K", "8f", 0.1576, 0.1659, 0.2234], ["Ti", "4e", 0, 0.5849, 0.25], ["S", "4e", 0, 0.8505, 0.25], ["S", "8f", 0.1398, 0.4862, 0.4999]], "relaxed_in": "r²SCAN+rVV10", "starting_structure": "a calculated one from the Materials Project"}, "values": {"electron_frohlich_coupling": 2.96, "electron_polaron_binding_meV": 99, "electron_polaron_mass_m_e": 2.6, "hole_frohlich_coupling": 2.81, "hole_polaron_binding_meV": 91, "hole_polaron_mass_m_e": 2.1, "mean_longitudinal_polar_phonon_meV": 33}, "ground_state": {"method": "r²SCAN+rVV10", "program": "dft", "energy_above_hull_meV_per_atom": 0, "magnetic_order": "none"}, "notes_on_the_results": {"notes": ["ε∞ is 4.83 and ε₀ is 11.5, and 1/ε∞ − 1/ε₀, as a mean over directions, is 0.116. The longitudinal polar modes that screen most lie between 16 and 60 meV. One mean stands for them only roughly.", "Electrons, at the zone-boundary point k = (1, 0, 0): the conductivity mass is 0.98, and α uses ⟨√m⟩² = 1.4. Summed over the polar modes, α is 2.96, and with a mean phonon of 32 meV the length √(ħ/2mω) is 9.1 Å. The polaron is bound by 98.8 meV, and its mass is 2.6. With the band's anisotropy, the coupling is taken to add to the polaron's mass as α = 4.16 would in a round band. By direction and band, the masses run from about 0.40 to 5.9 or more, so one mass stands for them only roughly. Another valley at Γ, 0.06 eV further from the gap, is left out.", "Holes, at the zone-boundary point k = (1, 0, 0): the conductivity mass is 0.85, and α uses ⟨√m⟩² = 1.2. Summed over the polar modes, α is 2.81, and with a mean phonon of 31 meV the length √(ħ/2mω) is 10.1 Å. The polaron is bound by 91.5 meV, and its mass is 2.1. With the band's anisotropy, the coupling is taken to add to the polaron's mass as α = 3.90 would in a round band. By direction and band, the masses run from about 0.37 to 6.7 or more, so one mass stands for them only roughly. At 0.55 Å⁻¹ from this edge the band is still within 0.02 eV of it, where even the heaviest fitted mass would put it 0.17 eV away. So the band is flatter along that way than the model takes it to be, or has another valley there, and these carriers' values are rough.", "With so narrow a calculated gap, ε∞ and a light band's mass can be far off, and the polarons' values with them."]}, "run_times": {"this_property": ["r²SCAN+rVV10 finite-difference Γ-point phonons with their ground state (12 atoms, 80 k-points): 74 s on 16 vCPUs (AMD EPYC).", "r²SCAN DFPT permittivity and Born charges with their ground state (12 atoms, 80 k-points, further k-points of its own for the field's response): 35 s on 16 vCPUs (AMD EPYC).", "r²SCAN+rVV10 single point with band energies (12 atoms, 30 k-points, bands at 105 k-points): 9 s on 16 vCPUs (AMD EPYC).", "r²SCAN+rVV10 single point with band energies, 3 runs (12 atoms, 30 k-points, bands at 5 k-points): 9 to 10 s each on 4 vCPUs (AMD EPYC), summing to 28 s.", "Together these used 33 vCPU-minutes."]}}